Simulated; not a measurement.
{"formula": "Pt9InSb2", "space_group": "P4/mmm", "property": "optical response and colour of a metal", "method": {"name": "r²SCAN", "program": "dft", "known_error": "In our tests on 21 metals, its reflectance near 633 nm missed the measured one by 4 percentage points in the median, but by 19 to 28 in copper, TiN and AuAl₂, and in an earlier test by 38 in VN."}, "notes": ["The spectrum is that of independent particles, without local fields or spin–orbit coupling. The free electrons' damping isn't calculated, but taken as 0.1 eV. The transitions between bands are smeared by 0.1 eV, and their lifetimes, which would smooth peaks and dips, are left out.", "A reflectance is a flat surface's at normal incidence, and the colour is that of its mirror reflection in daylight. They and ε are means over polarisations. The film is free-standing and has that mean ε, and the sunlight is AM1.5G. The sphere is far smaller than the wavelength, and a value for a range is a mean over photon energy.", "The lowest plasmon is taken as the first energy at which ε₁ rises through zero with an ε₂ under 2, or under 5 if that zero is sharp. The strongest peak of energy loss can lie far higher. Over 8 eV ε₁ often grazes zero, so the plasmon can be many eV wide, and another zero could have counted. Its energy hasn't been tested against measurement."], "structure": {"cell": {"a": 4.041, "c": 12.102}, "sites": [["Pt", "1a", 0, 0, 0], ["Pt", "2e", 0, 0.5, 0.5], ["Pt", "2g", 0, 0, 0.3365], ["Pt", "4i", 0, 0.5, 0.1671], ["In", "1c", 0.5, 0.5, 0], ["Sb", "2h", 0.5, 0.5, 0.3271]], "relaxed_in": "r²SCAN", "starting_structure": "a calculated one from the Alexandria database"}, "values": {"unscreened_plasma_energy_of_free_electrons_eV": 2.58, "least_unscreened_plasma_energy_over_polarisations_eV": 2.11, "polarisation_of_plasmon_and_onset": "across c", "lowest_plasmon_eV": 22.34, "interband_onset_eV": null, "reflectance_percent": {"450 nm": 59, "550 nm": 62, "633 nm": 60, "650 nm": 59}, "permittivity_at_633_nm": {"ε1": 22, "ε2": 39}, "interband_ε2": {"0.5 eV": 19, "0.75 eV": 22, "1 eV": 20, "1.25 eV": 14, "1.5 eV": 19, "2 eV": 40, "3 eV": 22, "5 eV": 8.5}, "colour_CIELAB": {"L*": 83, "a*": -2, "b*": 2, "C*": 3}, "sunlight_absorbed_by_an_opaque_piece_percent": 44, "daylight_through_a_10_nm_film_percent": 10, "width_of_hyperbolic_range_eV": 0.0, "absorption_of_a_small_sphere_in_water_um2_per_um3": {"400 to 700 nm": 8.3, "700 to 1350 nm": 2.3}, "mean_interband_ε2_from_800_to_2500_nm": 19}, "ground_state": {"method": "r²SCAN", "program": "dft", "energy_above_hull_meV_per_atom": 73, "magnetic_order": "none"}, "notes_on_the_results": {"notes": ["The free electrons' plasma energy is 2.58 eV (2.8 across c and 2.1 along c). The plasmon is given for light polarised across c, where the crystal conducts best. That polarisation's ε₁ first rises through zero at 0.46 eV, but with an ε₂ of 25 that is too damped to count as a plasmon. The lowest zero that is sharp, or has little loss, is the plasmon at 22.34 eV.", "Up to 8 eV, the mean ε₂ of the transitions between bands has a local peak of 41 at 2.1 eV. For light polarised across c, the ε₂ of the transitions between bands is already over 1 at 0.3 eV, the lowest energy that is looked at, so no onset is given. A clear window, in which it stays under 1 just above the plasmon, is looked for only where the plasmon lies under 5 eV.", "At 633 nm, depending on the polarisation, it reflects 61% across c and 58% along c, a contrast of 2 points by the unrounded values.", "The absorption of a small sphere of it in water has no strong, clear peak between 0.5 and 5 eV, but rises to 55 μm² per μm³ by 5 eV. The sphere's plasmon needs ε₁ near −3.5 and a small ε₂.", "From 4.41 eV to 4.63 eV, ε₁ is negative for one polarisation and positive for another, and that is the widest of several such stretches. But to count as hyperbolic it has to be larger in size than ε₂ in both, and no such range is 0.05 eV wide. Within that stretch it comes nearest at 4.48 eV, where ε is −0.45 + 9.2i across c and 0.20 + 9.2i along c."]}, "run_times": {"this_property": ["r²SCAN single point with independent-particle optics (12 atoms, 324 k-points, 162-point k-mesh for the optics, 211 bands, k·p interpolation between the k-points): 3.4 min on 4 vCPUs (Intel Xeon)."]}}